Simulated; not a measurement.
{"formula": "CdSnP2", "space_group": "I-42d", "property": "the elastic constants, and the bulk, shear and Young's moduli, in HSE06+D3", "method": {"name": "small strains in HSE06, starting from the crystal as relaxed in HSE06+D3", "program": "dft", "run_in": "HSE06+D3", "as_run": ["The DFT code strained the relaxed crystal in HSE06+D3. Its stresses are corrected for a coarse k-mesh by runs of r²SCAN+rVV10."], "in_general": "The crystal is relaxed in HSE06, with D3 dispersion if its ground state is in HSE06+D3 or has layers, chains or molecules, and strained slightly along each independent direction, in its magnetic order. Each cell's atoms are relaxed on a coarse k-mesh, and r²SCAN's change of stress on a fine one corrects for that, except in magnetic, correlated or nearly gapless insulators. The moduli are Hill's means at 0 K. The DFT code relaxes the crystal and each strained cell's atoms, and gives the stresses. Our own scripts combine them and fit the constants."}, "notes": ["The DFT code strained the relaxed crystal in HSE06+D3. Its stresses are corrected for a coarse k-mesh by runs of r²SCAN+rVV10."], "values": {"bulk_modulus_in_HSE06+D3_in_GPa": 73, "shear_modulus_in_HSE06+D3_in_GPa": 33, "Young's_modulus_in_HSE06+D3_in_GPa": 85}, "structure": {"cell": {"a": 5.856, "c": 11.427}, "sites": [["Cd", "4a", 0, 0, 0], ["Sn", "4b", 0, 0, 0.5], ["P", "8d", 0.2576, 0.25, 0.125]], "relaxed_in": "HSE06+D3", "starting_structure": "a calculated one from the Materials Project"}, "notes_on_the_results": {"notes": ["Elastic constants in GPa (atoms relaxed under strains of about 1%, x along a and y in the plane of a and b): C₁₁ = 101, C₁₂ = 58.5, C₁₃ = 59.7, C₃₃ = 98.7, C₄₄ = 45.2, C₆₆ = 44.1.", "A polycrystal, by Hill's mean: bulk modulus 73.0 GPa, shear modulus 32.7 GPa, Young's modulus 85.5 GPa, Poisson's ratio 0.30.", "Held at the hybrid's lattice and not its own, and with its atoms relaxed, r²SCAN+rVV10 gives a bulk modulus of 77.0 GPa and a shear modulus of 30.9 GPa."]}, "run_times": {"this_calculation": ["r²SCAN+rVV10 relaxation in a fixed cell for the elastic constants, 5 runs (8 atoms, 245 k-points): from 16 s (3 steps) to 37 s (4 steps) on 16 vCPUs (AMD EPYC), summing to 2.3 min.", "HSE06+D3 relaxation in a fixed cell for the elastic constants, 4 runs (8 atoms, 75 k-points): from 1.7 min (2 steps) to 2.6 min (3 steps) on 16 vCPUs, summing to 8.9 min.", "r²SCAN+rVV10 single point for the elastic constants, 8 runs (8 atoms): from 13 s (75 k-points) to 27 s (245 k-points) on 4 vCPUs (AMD EPYC), summing to 2.5 min.", "Together these used 3.1 vCPU-hours."]}}